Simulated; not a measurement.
{"formula": "CaPtAl", "space_group": "Pnma", "property": "dilute substitutional solute", "of": {"solute": "Zn"}, "method": {"name": "r²SCAN supercell, relaxed in a fixed cell and corrected for its strain", "program": "dft", "known_error": "In pure non-magnetic metals, plain r²SCAN missed 22 measured heats of solution by 0.13 eV on average and up to 0.5, 32 changes of volume by 0.6 Å³ and up to 3.8, with transition metals' the worst, and 18 bindings with a vacancy by 0.07 eV and up to 0.2, and all three heats at saturation were 0.3 to 0.7 eV too high; no compound was checked."}, "notes": ["One atom of Zn took the place of one of Al or Pt or Ca in a supercell of 48 atoms that repeats every 10.6 Å, and the atoms were relaxed in the fixed cell. Each of three unlike sites was calculated.", "The values leave out spin–orbit coupling."], "caution": "The crystal's structure or ground state is in some doubt; see the notes after the results.", "values": {"replaces": "Al", "heat_of_solution_from_its_element_eV": -0.24, "chemical_potential_of_the_replaced_atom_for_that_heat_from_its_element_eV": -0.78, "heat_of_solution_at_saturation_eV": 0.02, "change_of_volume_Å3_per_solute_atom": -0.1}, "structure": {"cell": {"a": 7.142, "b": 4.278, "c": 7.814}, "sites": [["Ca", "4c", 0.0246, 0.25, 0.1754], ["Pt", "4c", 0.2866, 0.25, 0.8802], ["Al", "4c", 0.1409, 0.25, 0.5627]], "relaxed_in": "r²SCAN", "starting_structure": "a measured one from the Crystallography Open Database"}, "ground_state": {"method": "r²SCAN", "program": "dft", "energy_above_hull_meV_per_atom": 0, "magnetic_order": "none"}, "notes_on_the_results": {"notes": ["Its heat of solution on Al is −0.24 eV, counted from hcp Zn (space group P6_3/mmc), so dissolving it gives off heat. That is for the growth of the host that favours the solute most, with a chemical potential, counted from the element at 0 K, of −0.78 eV for Al, in equilibrium with solid Ca₂Pt₂Al from the Materials Project. The heat would be −0.20 eV on Pt and 0.70 eV on Ca, in the growth that favours each. So those differences needn't be site preferences. The Zn prefers the site of Al to that of Pt by 0.27 eV where the host is grown poorest in Al, the site of Pt to that of Al by 0.08 eV where it is poorest in Pt, and the site of Al to that of Pt by 0.77 eV where it is poorest in Ca. At saturation the heat on Al is 0.02 eV, with chemical potentials, counted from the elements at 0 K, of −0.18 eV for Zn and −0.70 eV for Al, in equilibrium with solid CaPtZn (structure by analogy). That heat depends on how stable solid CaPtZn really is, for which only a predicted structure was used. With little or no cost even then, it may dissolve far beyond the dilute limit, or form a compound that isn't listed.", "With the Zn on Al, relaxing moves the nearest atoms: 4 Pt by 0.01 to 0.11 Å outwards. The Zn ends 0.08 Å off the site, and as nearest neighbours has 4 Pt at 2.64 to 2.74 Å and 3 Ca at 3.13 Å. By the cell's stress and the host's bulk modulus, each atom of Zn would hardly change the crystal's volume, by −0.1 Å³. This state has no moments, and no run started with one on the solute.", "On Pt the Zn would change the volume by +4.2 Å³, and has 4 Al at 2.63 to 2.79 Å and 5 Ca at 3.01 to 3.14 Å. On Ca it would change the volume by −11.0 Å³, and has 5 Pt at 2.73 to 3.20 Å, 6 Al at 3.01 to 3.47 Å and 2 Ca at 3.43 Å.", "No site between the atoms was calculated. Each cell was relaxed again after the Zn had been pushed 0.3 Å off its place, so that no symmetry could hold it. That gained no more than 0.02 eV. A lower form may still have been missed. Zero-point motion and the entropy of vibrations are left out.", "The remaining notes are on the crystal's structure and ground state.", "Learned potentials relaxed some other structures of this formula and put them higher, and DFT didn't calculate them, so one may still be lower."]}, "run_times": {"this_property": ["Choice of a supercell: 3 s on 16 vCPUs (AMD EPYC).", "r²SCAN single point, 9 runs: from 13 s (12 atoms, 768 k-points) to 2.1 min (48 atoms, 192 k-points) on 16 vCPUs (AMD EPYC), summing to 9.1 min.", "r²SCAN relaxation in a fixed cell, 9 runs (48 atoms, 16 k-points): from 25 s (4 steps) to 46 s (5 steps) on 16 vCPUs (AMD EPYC), summing to 5.1 min.", "Together these used 3.8 vCPU-hours.", "Its runs, timed or not, include those on the perfect crystal, but not any shared ones behind its elements' energies and its competing phases."]}}